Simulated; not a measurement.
{"formula": "Sb2Te3", "space_group": "R-3m", "property": "relaxed structure and ground state", "method": {"name": "SCAN", "program": "VASP 6.6.1", "in_general": "The crystal is relaxed with density functional theory in VASP, a plane-wave PAW code, using SCAN, a meta-GGA functional, with spin. DFT starts from a learned potential's guess (PET-MAD or PET-OMat) where that lies near the starting structure, and from the starting structure too where the guess goes far. A few collinear magnetic orders are tried wherever a moment survives, and the relaxation keeps the starting symmetry unless such an order lowers it. All this is at 0 K, for perfectly ordered crystals, without zero-point energy, spin–orbit coupling, a Hubbard U or long-range dispersion forces. VASP gives the energies, forces and stresses, and our own optimiser moves the atoms and the cell, with the stress corrected for the finite cutoff.", "caveats": ["Spin–orbit coupling, which is left out, may narrow or close this gap. In our tests on 257 tellurides, pooled over methods from PBE and r²SCAN to hybrids and G₀W₀, it took 0.2 eV off the gap in the median, and up to 0.6."]}, "values": {"volume_Å3_per_atom": 33.9, "density_g_per_cm3": 6.14, "formation_energy_eV_per_atom": -0.096, "band_gap_eV": 0.3, "least_direct_gap_eV": 0.3, "magnetic_order": "none"}, "structure": {"cell": {"a": 4.295, "c": 31.827}, "sites": [["Sb", "6c", 0, 0, 0.3953], ["Te", "3a", 0, 0, 0], ["Te", "6c", 0, 0, 0.2181]], "relaxed_in": "SCAN", "starting_structure": "a measured one from the Crystallography Open Database", "before_relaxation": {"space_group": "R-3m", "cell": {"a": 4.264, "c": 30.458}, "sites": [["Sb", "6c", 0, 0, 0.3988], ["Te", "3a", 0, 0, 0], ["Te", "6c", 0, 0, 0.2128]]}}, "measured": ["Measured at 302 K: a = 4.264 Å and c = 30.458 Å (Anderson and Krause, Acta Crystallographica B, 1974; COD 9007590). The relaxed volume is 6.0% larger. In the measured cell, the relaxed fractional coordinates put every atom within 0.17 Å of its measured place."], "notes_on_the_results": {"notes": ["Relaxed Sb₂Te₃: space group R-3m, 5 atoms in the primitive cell, 33.90 Å³ per atom, 6.14 g/cm³", "Neighbours: Sb has 6 Te (3 at 3.00 and 3 at 3.17 Å) [SbTe₆ octahedron, angles 85 to 92°]. Te1 has 6 Sb at 3.17 Å. Te2 has 3 Sb at 3.00 Å.", "The strongest bonds, judged by their lengths, form layers, and the shortest contact between those is Te–Te at 4.11 Å.", "DFT ends in this structure both from the starting structure and from a learned potential's guess.", "Formation energy: −0.096 eV per atom, from rhombohedral Sb (space group R-3m) and trigonal Te (space group P3_121).", "Magnetism: no moments survive from a start with parallel spins.", "Band gap (SCAN): 0.30 eV, direct, at Γ. Spin–orbit coupling, which is left out, may narrow or close this gap. In our tests on 257 tellurides, pooled over methods from PBE and r²SCAN to hybrids and G₀W₀, it took 0.2 eV off the gap in the median, and up to 0.6."]}, "run_times": {"this_calculation": ["VASP, SCAN single point, 2 runs (5 atoms, 49 k-points, spin-polarised, light settings): 1.8 min each on 4 vCPUs (AMD EPYC).", "The learned potential PET-OMat, finite-difference Hessian to precondition DFT's relaxation, 6 runs (5 atoms): 7 to 10 s each on 4 vCPUs (AMD EPYC), summing to 55 s.", "VASP, SCAN relaxation, 6 runs (5 atoms): from 4.8 min (50 k-points, 4 steps) to 13 min (100 k-points, 10 steps) on 4 vCPUs (AMD EPYC), summing to 56 min.", "VASP, SCAN single point with band energies (5 atoms, 121 k-points, bands at 144 k-points): 7.3 min on 4 vCPUs (AMD EPYC).", "Together these used 4.6 vCPU-hours."]}}